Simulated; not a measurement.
{"formula": "SrLaAuSe2S", "space_group": "Cmcm", "property": "refractive index and optical absorption", "method": {"name": "r²SCAN+rVV10 by independent particles, moved to HSE06's gap, without excitons, local fields, phonons or spin–orbit coupling", "program": "dft", "known_error": "In our tests on 54 crystals with direct gaps over 1.2 eV, it missed the refractive index measured below the gap by 3% on average, while Abbe numbers were about a quarter too high, and absorption near the edge was often only half the measured."}, "notes": ["If p, d or f levels of Au form a band edge, spin–orbit coupling mixes them, which can shrink the spread between polarisations. r²SCAN+rVV10 misplaces the f levels of La, so the transitions from or to them are unreliable.", "The onsets share the error of HSE06's gap. In our tests on 150 semiconductors to which it gave 1 to 4 eV, HSE06 missed the measured gap by 0.3 eV on average, and was up to about 1 eV too narrow in ionic ones.", "The remaining notes are on the crystal's structure and ground state.", "The gap in r²SCAN+rVV10 is typically 20 to 30% too narrow, by our tests."], "caution": "Some of these results are doubtful; see the notes after them.", "structure": {"cell": {"a": 4.209, "b": 13.619, "c": 10.739}, "sites": [["Sr", "4c", 0, 0.2572, 0.25], ["La", "4a", 0, 0, 0], ["Au", "4c", 0, 0.5266, 0.25], ["Se", "8f", 0, 0.3492, 0.5653], ["S", "4c", 0, 0.9156, 0.25]], "relaxed_in": "r²SCAN+rVV10", "starting_structure": "a calculated one from the Open Quantum Materials Database"}, "values": {"refractive_index_at_long_wavelengths": 2.67, "electronic_permittivity": 7.14, "refractive_index_at_589_nm": 2.99, "refractive_index_at_589_nm_by_polarisation": {"along a": 3.04, "along b": 2.98, "along c": 2.94}, "birefringence_at_long_wavelengths": 0.03, "birefringence_at_589_nm": 0.101, "abbe_number": null, "onset_of_direct_absorption_at_1_per_μm_eV": 2.19, "onset_above_band_gap_eV": 0.1, "onset_of_direct_absorption_at_10_per_μm_eV": 2.98, "direct_absorption_at_589_nm_per_μm": 0.28, "efficiency_of_an_ideal_solar_cell_0.5_μm_thick_by_direct_absorption_percent": 18.0}, "ground_state": {"method": "r²SCAN+rVV10", "program": "dft", "energy_above_hull_meV_per_atom": 78, "magnetic_order": "none"}, "notes_on_the_results": {"notes": ["Every transition is moved up by 0.51 eV, which makes the least direct gap 2.09 eV, as in HSE06. That is also its band gap.", "The transition across r²SCAN+rVV10's least direct gap, at Γ, is allowed: its Kane energy 2|p|²/m is 1.58 eV, as a mean over polarisations (4.7 along a, 0.00 along b and 0.00 along c).", "Some polarisation reaches 1 per μm at 2.11 eV, and at 2.27 eV all of them do, a spread of 0.15 eV. By axis, it is first reached at 2.11 eV along a, 2.27 eV along b and 2.19 eV along c.", "Up to 9 eV, the mean ε₂, smoothed, has peaks of 9.3 at 3.9 eV and 7.6 at 7.4 eV.", "Light of 589 nm lies above the direct gap, so the index there is the real part of a complex one, which we haven't tested and which can change fast with the wavelength. The mean index rises by 0.2414 from 656 to 486 nm, for an Abbe number of 8.3, which doesn't count, since the crystal absorbs at or near those wavelengths.", "Sunlight (AM1.5G) offers 12.8 mA/cm² above the band gap of 2.09 eV, of which a film 500 nm thick on a mirror, with no reflection at its front, absorbs 10.9. With only the radiative loss of a perfect absorber with that gap, a film's efficiency would be 18.0%.", "Spin–orbit coupling, which is left out, narrows the least direct gap by 0.06 eV, and may move the onsets by as much."]}, "run_times": {"this_property": ["HSE06 single point with band energies (12 atoms, 48 k-points, bands at 1 k-point): 32 s on 16 vCPUs (AMD EPYC).", "r²SCAN+rVV10 single point with independent-particle optics, 2 runs (12 atoms, 81 k-points): 45 s (1 k-point for the optics, 56 empty bands) and 13 min (90 empty bands) on 4 vCPUs (AMD EPYC).", "Together these used 63 vCPU-minutes."]}}